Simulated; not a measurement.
{"formula": "K3YSb2O6", "space_group": "P-3m1", "property": "spin–orbit splittings at the band edges", "method": {"name": "r²SCAN with spin–orbit coupling", "program": "dft", "known_error": "In our tests on 11 semiconductors with no atom heavier than tellurium, r²SCAN's split-off energies were typically 5% under the measured ones (in Carrier and Wei, arXiv:cond-mat/0403409), while its gaps are usually too narrow, and its spin splittings have had only one test against measurement (Sakano et al., arXiv:1205.3005)."}, "notes": ["The bands, and so the gap, were made self-consistent with spin–orbit coupling, with no atom moved.", "The crystal has an inversion, which with time reversal keeps every level twofold, so no band's spins are split.", "The remaining notes are on the crystal's structure and ground state.", "The gap in r²SCAN is typically 20 to 30% too narrow, by our tests."], "values": {"r²SCAN_gap_without_the_coupling_eV": 3.22, "r²SCAN_gap_with_the_coupling_eV": 3.22, "valence_top_at": "Γ", "conduction_bottom_at": "K", "valence_spin_splitting_meV": 0, "valence_spin_splitting_coefficient_α_eV_Å": 0, "conduction_spin_splitting_meV": 0, "conduction_spin_splitting_coefficient_α_eV_Å": 0}, "structure": {"cell": {"a": 6.045, "c": 7.094}, "sites": [["K", "1a", 0, 0, 0], ["K", "2d", "1/3", "2/3", 0.3549], ["Y", "1b", 0, 0, 0.5], ["Sb", "2d", "1/3", "2/3", 0.8236], ["O", "6i", 0.1726, 0.8274, 0.6902]], "relaxed_in": "r²SCAN", "starting_structure": "a calculated one from the Alexandria database"}, "ground_state": {"method": "r²SCAN", "program": "dft", "energy_above_hull_meV_per_atom": 0, "magnetic_order": "none"}, "notes_on_the_results": {"notes": ["Without the coupling, neither edge is a threefold level that lies clear of the other bands, so no split-off energy is given."]}, "run_times": {"this_property": ["r²SCAN+SOC single point with band energies (12 atoms, 4×4×4 k-mesh, with a search for the band edges over many further k-points): 4 s on 16 vCPUs (AMD EPYC)."]}}